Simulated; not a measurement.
{"material": "amorphous Ta₇₁Al₁₇Y₁₂ oxide", "nominal_atomic_percent": {"Al": 5.3, "O": 68.85, "Ta": 22.12, "Y": 3.74}, "how_its_cells_were_made": "The learned potential PET-MAD-S 1.6 cooled 6 melts of about 100 atoms (starting temperature 4100 to 4400 K) at 90 to 97 K/ps, with its pressure corrected to DFT's, to 45% of their starting temperature, and then to 300 K in a few ps. VASP, in r²SCAN+rVV10 without spin, then relaxed each glass's atoms and volume at 0 K. Springs kept the hot anions from pairing. So fast a quench leaves more disorder than a real glass has, and the composition may really crystallise or unmix.", "cell": "Number 2 of 6. One cell's values scatter about the glass's.", "atoms_in_the_cell": {"Al": 6, "O": 70, "Ta": 22, "Y": 4}, "structure": {"method": "A learned potential's quench, last relaxed in r²SCAN+rVV10 by our DFT code.", "cubic_cell_side_angstrom": 11.095, "positions_angstrom": {"Al": [[2.62, 6.91, 6.0], [1.08, 1.61, 0.78], [7.95, 6.7, 3.25], [8.53, 11.02, 10.56], [5.46, 5.03, 10.63], [1.49, 9.56, 2.35]], "O": [[4.53, 10.07, 5.96], [1.77, 6.1, 1.25], [6.91, 6.81, 7.86], [7.77, 7.95, 2.03], [4.6, 0.84, 4.29], [0.23, 8.58, 3.18], [5.95, 8.78, 0.01], [6.43, 4.12, 9.4], [2.04, 5.42, 6.71], [4.54, 2.06, 9.95], [4.72, 3.39, 4.65], [7.11, 2.25, 0.21], [7.45, 1.67, 5.2], [3.42, 7.83, 7.23], [6.91, 6.22, 10.83], [6.81, 3.86, 3.54], [8.61, 5.25, 2.33], [0.87, 4.18, 2.89], [2.09, 8.66, 0.87], [8.26, 7.94, 9.86], [6.06, 6.41, 2.99], [3.19, 8.67, 9.78], [10.46, 2.74, 5.02], [7.36, 7.44, 4.86], [8.64, 10.22, 8.98], [10.84, 0.49, 3.86], [2.23, 1.78, 4.29], [3.13, 1.54, 6.67], [4.73, 6.58, 9.82], [7.44, 1.56, 8.36], [1.9, 6.22, 9.65], [5.54, 9.53, 2.86], [3.66, 4.74, 11.08], [8.15, 4.46, 6.09], [1.0, 1.01, 10.19], [8.27, 1.95, 2.45], [10.19, 6.91, 0.63], [9.15, 10.5, 0.99], [1.2, 10.9, 1.21], [0.46, 9.34, 9.68], [9.47, 3.39, 8.7], [5.68, 2.86, 6.95], [3.69, 4.25, 2.71], [9.38, 1.45, 10.27], [8.67, 4.25, 0.0], [10.81, 1.93, 1.91], [7.52, 10.45, 6.5], [8.45, 10.63, 3.81], [9.95, 6.22, 9.08], [3.84, 10.91, 0.25], [6.72, 11.06, 10.4], [9.61, 6.82, 4.02], [2.18, 10.1, 6.6], [5.72, 9.16, 8.41], [3.7, 3.97, 8.42], [1.06, 7.56, 5.59], [0.98, 3.32, 8.39], [10.23, 9.65, 6.08], [2.79, 10.86, 8.89], [9.46, 7.23, 6.55], [5.89, 5.38, 5.58], [5.98, 4.35, 1.11], [5.09, 0.36, 8.02], [2.49, 2.24, 1.79], [10.58, 0.95, 7.6], [2.44, 10.14, 3.73], [1.07, 3.39, 0.11], [4.3, 7.11, 1.29], [3.53, 6.48, 4.56], [5.15, 1.74, 1.9]], "Ta": [[7.87, 2.97, 9.65], [6.33, 7.68, 9.58], [5.26, 0.95, 0.13], [7.57, 3.69, 1.71], [1.9, 10.16, 10.47], [0.49, 2.43, 3.67], [3.92, 2.29, 3.22], [6.74, 3.35, 5.41], [2.07, 4.8, 8.42], [2.99, 11.08, 5.25], [3.01, 7.14, 10.99], [4.3, 2.16, 7.93], [9.38, 0.48, 2.48], [7.77, 6.35, 6.3], [8.97, 6.2, 10.59], [2.31, 4.27, 1.19], [6.94, 10.84, 8.19], [3.73, 9.59, 7.8], [10.81, 2.01, 9.01], [5.93, 8.12, 1.78], [10.59, 8.21, 4.98], [4.86, 5.35, 3.99]], "Y": [[10.91, 6.14, 2.42], [9.98, 8.46, 8.43], [6.35, 10.6, 4.59], [9.47, 0.64, 5.72]]}}, "density": {"method": "The volume that VASP's r²SCAN+rVV10 gave after the learned potential's quench.", "known_error": "It was 4% from the measured density (root mean square) in 45 oxide glasses and dense films.", "g_per_cm3": 6.83}, "thermal_conductivity": {"method": "Calculated by the harmonic theory of Allen and Feldman, in r²SCAN+rVV10 without spin, by our plane-wave PAW DFT code. That relaxed the cell's atoms again at its volume, to 0.003 eV/Å, and found its force constants by perturbation theory, at 500 eV and Γ. They were interpolated to 4×4×4 wavevectors, with the long-ranged forces of the Born charges. A mode's diffusivity sums its couplings to the others by the heat flux, and we gave that sum's delta function a Gaussian's standard deviation of 1.1 meV, which is four spacings of the lower half of the modes. The modes have Bose–Einstein statistics, and the structure is frozen at every temperature. Anharmonicity, the long free paths of sound waves, any electrons' heat and a film's interfaces are left out.", "known_error": "It usually reads low, and it failed its check on films. For about 55 bulk oxide glasses at room temperature, it gave a median 0.8 of the measured value, and 0.65 to 1.1 for eight in ten. About a quarter of those were measured as diffusivities, which we multiplied by our own heat capacities. For 19 oxide and nitride films the median was 0.8 too, but that range was 0.5 to 1.6, and it predicted the changes between one laboratory's films no better than assuming none. In–Zn and In–Ga–Zn oxides read 0.45 to 0.75, and no oxide of Hf or Zr could be checked. Other temperatures are nearly unchecked, and the cold values can be much lower still, as Si₃N₄'s was at 100 K.", "at_300_k_w_per_m_k": 0.679, "along_x_y_and_z_at_300_k_w_per_m_k": [0.632, 0.668, 0.735], "by_temperature_w_per_m_k": {"100 K": 0.345, "150 K": 0.468, "200 K": 0.559, "250 K": 0.627, "300 K": 0.679, "400 K": 0.747, "500 K": 0.787, "600 K": 0.813}}, "dielectric_response": {"method": "Perturbation theory in r²SCAN+rVV10 by our DFT code, on a shifted 2×2×2 mesh, with the ions' part from the harmonic modes at Γ. One soft mode can dominate that part in a cell.", "known_error": "These weren't themselves checked against measurements. In 356 oxide cells both constants were a median 2% above those of a method in VASP, whose static constant erred by about 25% against measured oxides. That one was 1.6 to 1.8 times too high for five of nine films with much La or Zr, and only 0.4 to 0.6 of the four highest measured constants, those of Nb₂O₅, SrTa₂O₆, LaLuO₃ and a bismuth borate.", "electronic_dielectric_constant": 3.88, "static_dielectric_constant": 13.9, "mean_born_charges_e": {"Al": 3.22, "O": -2.24, "Ta": 5.48, "Y": 4.21}}, "run_times": ["r²SCAN+rVV10 relaxation, perturbation theory with a field and Allen–Feldman sums in our DFT code (102 atoms): 592 s on 16 vCPUs (AMD EPYC)."]}